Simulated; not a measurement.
{"formula": "C7H6AgN5", "space_group": "P2_1/c", "property": "refractive index and optical absorption", "method": {"name": "r²SCAN+rVV10 by independent particles, moved to HSE06's gap, without excitons, local fields, phonons or spin–orbit coupling", "program": "dft", "known_error": "In our tests on 54 crystals with direct gaps over 1.2 eV, it missed the refractive index measured below the gap by 3% on average, while Abbe numbers were about a quarter too high, and absorption near the edge was often only half the measured."}, "notes": ["Local fields would lower the index and the absorption most for light polarised perpendicular to its layers. In our tests on four layered semiconductors, that index less the one within the layers was 0.2 to 0.6 too high, so a large birefringence may be half the real one, and a small one many times too small or of the wrong sign.", "The onsets share the error of HSE06's gap. In our tests on 80 compounds of Cu or Ag, HSE06 missed the measured gap by 0.35 eV on average, and was usually too narrow.", "Coordinates of k are in the reciprocal axes of the conventional cell.", "The remaining notes are on the crystal's structure and ground state.", "The gap in r²SCAN+rVV10 is typically 20 to 30% too narrow, by our tests."], "values": {"refractive_index_at_long_wavelengths": 1.94, "electronic_permittivity": 3.75, "refractive_index_at_589_nm": 2.02, "refractive_index_at_589_nm_by_polarisation": {"along b": 1.69, "along c": 2.0, "perpendicular to the bc plane": 2.31}, "birefringence_at_long_wavelengths": 0.518, "birefringence_at_589_nm": 0.619, "abbe_number": 15, "onset_of_direct_absorption_at_1_per_μm_eV": 3.87, "onset_above_band_gap_eV": 0.0, "onset_of_direct_absorption_at_10_per_μm_eV": 3.92, "direct_absorption_at_589_nm_per_μm": 0, "efficiency_of_an_ideal_solar_cell_0.5_μm_thick_by_direct_absorption_percent": 0.1}, "structure": {"cell": {"a": 9.587, "b": 6.454, "c": 12.565, "beta": 106.68}, "sites": [["Ag", "4e", 0.0883, 0.1836, 0.285], ["C", "4e", 0.1314, 0.226, 0.5461], ["C", "4e", 0.2878, 0.1977, 0.5839], ["C", "4e", 0.3547, 0.1197, 0.6903], ["C", "4e", 0.3759, 0.248, 0.0167], ["C", "4e", 0.4081, 0.6567, 0.8378], ["C", "4e", 0.4744, 0.7303, 0.9454], ["C", "4e", 0.4959, 0.6009, 0.7705], ["N", "4e", 0.0464, 0.2365, 0.1119], ["N", "4e", 0.0479, 0.2246, 0.4405], ["N", "4e", 0.09, 0.7143, 0.4551], ["N", "4e", 0.0892, 0.737, 0.5571], ["N", "4e", 0.2575, 0.6372, 0.7987], ["H", "4e", 0.2055, 0.7153, 0.8466], ["H", "4e", 0.2158, 0.6678, 0.7158], ["H", "4e", 0.2876, 0.0701, 0.7422], ["H", "4e", 0.3268, 0.1838, 0.9346], ["H", "4e", 0.4071, 0.7279, 0.4983], ["H", "4e", 0.4454, 0.5417, 0.6877]], "relaxed_in": "r²SCAN+rVV10", "starting_structure": "a measured one from the Crystallography Open Database"}, "ground_state": {"method": "r²SCAN+rVV10", "program": "dft", "energy_above_hull_meV_per_atom": 246, "magnetic_order": "none"}, "notes_on_the_results": {"notes": ["Every transition is moved up by 0.77 eV, which makes the least direct gap 3.87 eV, as in HSE06. That is also its band gap, to within 0.02 eV.", "The transition across r²SCAN+rVV10's least direct gap, at a point near k = (0.05, 0.04, 0.01), is allowed: its Kane energy 2|p|²/m is 1.59 eV, as a mean over polarisations.", "Some polarisation reaches 1 per μm at 3.87 eV, and at 4.09 eV all of them do, a spread of 0.23 eV. The first polarisation lies perpendicular to the bc plane and the last along c, 89° apart.", "Up to 11 eV, the mean ε₂, smoothed by 0.1 eV, has peaks of 5.8 at 4.3 eV, 4.0 at 6.1 eV and 2.6 at 8.1 eV.", "The remaining notes are on the crystal's structure and ground state.", "Its volume ends 7% smaller than in the measured structure from which it began. The calculation leaves out thermal and zero-point expansion."]}, "run_times": {"this_property": ["HSE06 single point with band energies (76 atoms, 8 k-points, bands at 6 k-points): 40 s on 32 vCPUs (AMD EPYC).", "r²SCAN+rVV10 single point with independent-particle optics (76 atoms, 32 k-points, 16-point k-mesh for the optics, 337 bands, k·p interpolation between the k-points): 51 s on 16 vCPUs (AMD EPYC).", "r²SCAN+rVV10 single point with independent-particle optics (76 atoms, 32 k-points, 1 k-point for the optics, 106 empty bands): 40 s on 16 vCPUs (AMD EPYC).", "Together these used 46 vCPU-minutes."]}}